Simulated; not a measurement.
{"material": "GaN with Er on 41.7% of the cation sites, stress-free", "series": ["GaN with 20 X on cation sites, in a cell of 48 formula units, stress-free: the element X changes", "GaN with n Er on cation sites, in a cell of 48 formula units, stress-free: the number n changes"], "method": "Plane-wave PAW DFT in our DFT code, with static nuclei, in a neutral periodic cell of 48 formula units, Ga28Er20N48. Structures were searched with the learned potential PET-MAD, which also proposed the steps, and relaxed on r²SCAN+rVV10's forces at the k-point (¼, ¼, ¼). Values in r²SCAN, PBEsol and LDA are each relaxed again in that functional, on its own lattice, and HSE06's are single points on the r²SCAN+rVV10 structures. Energies, gaps and charges are taken on four k-points that include Γ, after a search for lower electronic states, which also tries spin in the main method, and in the others if the gap is narrow. A gap is between the last filled and the first empty level there, a defect's included. The smooth cutoff is centred at 570 eV, or 510 eV in HSE06. The cell's size and c/a are free, and it keeps its hexagonal shape. The cations are in one fixed quasi-random arrangement. The 4f shell of Er is held in the core. Coordinations are Hoppe's effective ones, with their weighted bond lengths. The dopants' and vacancies' sites aren't searched again in the reversed state, so it can differ in energy. Uniform reversal is a climbing elastic band on which the columns of atoms along c are held in step. The atoms are otherwise free. A barrier is its top over the starting state. That top wasn't tested for a second unstable direction, so a lower way may lie beside it. The polarisation is half the charge that a reversal moves along c, by Berry phases. Those phases, and the images' and the reversed state's energies, are at (¼, ¼, ¼). The steepest slope is the field along c at which the band's own path would run downhill throughout. Nothing is relaxed in a field, so it only estimates the intrinsic coercive field. Real films switch by nuclei and moving walls, at lower fields. The free path holds no atoms, and its barrier depends on the cell's size. It was searched with PET-MAD, on which its way between the saddles rests. The other methods have only the saddle that is highest in the main one.", "known_errors": ["The checks against measurements give mean differences, for r²SCAN+rVV10 unless another method is named. Our marks were set beforehand. A value's is in brackets, and changes between compositions or stresses have to be within 50% of their size, with 80% going the right way.", "The polarisation, against the remanent one of AlScN, AlBN, AlYN, AlGdN, GaScN and ZnMgO films: 7% off on 15 values (mark 10%); the changes are 37% off; 6 of 6 go the right way. This met our marks.", "The steepest slope of a uniform reversal's energy against its polarisation, in stress-free cells, against alloy films' coercive fields: 4.0 times as large on 9 values (mark 50%). This missed our marks. In clamped AlScN it's 6 times. Films switch by nuclei and moving walls.", "That slope's relative changes, against those of coercive fields: the changes are 39% off; 12 of 14 go the right way. This met our marks.", "Barriers have no measured values. Other dopants weren't checked, nor the effects of vacancies.", "VASP's r²SCAN+rVV10 differs by 1% on 6 barriers (of 228 meV per formula unit on average).", "In undoped crystals, on 24 barriers (of 409 meV per formula unit on average), the differences from the RPA are 3% for r²SCAN+rVV10, 4% for r²SCAN, 8% for PBEsol, 4% for LDA and 2% for HSE06.", "The free path is searched twice, the second time harder, and the lower sound one is kept. ", "Our DFT code warns that the Berry phases' mesh is coarse, but 2×2×4 k-points changed 7 polarisations by 0.2% at most.", "Another quasi-random arrangement of the dopants changed 12 uniform barriers by 4% on average, and 19 meV per formula unit at most."], "starting_state": {"r²SCAN+rVV10": {"a_A": 3.438, "c_A": 5.312, "c_over_a": 1.545, "mean_u": 0.3916, "least_and_most_buckling_of_a_column_A": [0.35, 0.74], "volume_per_cation_site_A3": 27.19, "by_element": {"Ga": {"coordination": 3.9, "bond_A": 1.978, "bader_charge_e": 1.61}, "Er": {"coordination": 4.0, "bond_A": 2.213, "bader_charge_e": 1.9}, "N": {"coordination": 3.6, "bond_A": 2.042, "bader_charge_e": -1.73}}}, "gap_eV": {"r²SCAN+rVV10": 2.2, "HSE06": 2.99}}, "uniform_reversal": {"by the layered hexagonal structure": {"motion": "Each buckled layer flattens, and buckles the other way.", "barrier_meV_per_formula_unit": {"r²SCAN+rVV10": 184.4, "r²SCAN": 191.6, "PBEsol": 166.3, "LDA": 170.6, "HSE06": 190.6}, "polarisation_uC_per_cm2": {"r²SCAN+rVV10": 102.5, "r²SCAN": 102.9, "PBEsol": 102.9, "LDA": 104.5}, "steepest_slope_as_a_field_there_and_back_MV_per_cm": {"r²SCAN+rVV10": [17.4, 19.9], "r²SCAN": [17.8, 19.9], "PBEsol": [15.9, 18.1], "LDA": [16.6, 18.8]}, "reversed_state's_energy_meV_per_formula_unit": {"r²SCAN+rVV10": -7.3, "r²SCAN": -6.3, "PBEsol": -6.6, "LDA": -7.6}, "r²SCAN+rVV10": {"anions'_mean_travel_against_the_cations_A": 1.146, "effective_charge_of_an_anion_over_that_travel_e": -3.04, "images": {"charge_switched_uC_per_cm2": [0.0, 4.6, 10.7, 21.3, 40.2, 69.1, 103.6, 138.4, 166.4, 184.1, 194.3, 200.4, 204.9], "energy_meV_per_formula_unit": [0.0, 5.4, 21.5, 53.0, 103.5, 159.0, 183.8, 158.2, 102.8, 52.2, 18.2, -1.0, -7.3], "largest_force_left_eV_per_A": 0.05}}, "top": {"r²SCAN+rVV10": {"a_A": 3.601, "c_A": 4.753, "c_over_a": 1.32, "mean_u": 0.5007, "least_and_most_buckling_of_a_column_A": [-0.02, 0.01], "volume_per_cation_site_A3": 26.69, "by_element": {"Ga": {"coordination": 3.7, "bond_A": 1.999, "bader_charge_e": 1.61}, "Er": {"coordination": 4.7, "bond_A": 2.257, "bader_charge_e": 1.93}, "N": {"coordination": 3.7, "bond_A": 2.077, "bader_charge_e": -1.74}}}, "gap_eV": {"r²SCAN+rVV10": 1.53, "HSE06": 2.23}}}}, "lowest_free_path_found": {"search": "PET-MAD relaxed 10 paths, towards 1 reversed state. The one that was kept, by its r²SCAN+rVV10 top, began as the route by the layered hexagonal structure, taken by single columns. It has 16 high summits in PET-MAD, of which r²SCAN+rVV10 refined 3.", "barrier_meV_per_formula_unit": {"r²SCAN+rVV10": 55.7, "r²SCAN": 52.2, "PBEsol": 51.0, "LDA": 54.8, "HSE06": 49.0}, "PET-MAD": {"deepest_well_on_the_way_under_both_polar_states_meV_per_formula_unit": 2}, "r²SCAN+rVV10": {"barrier_eV_per_cell": 2.67, "barrier_over_the_lowest_uniform_one": 0.3, "columns_at_the_top": {"under a fifth of the way": 18, "on their way": 1, "over four fifths of the way": 5}}, "top": {"r²SCAN+rVV10": {"a_A": 3.464, "c_A": 5.3, "c_over_a": 1.53, "mean_u": 0.4451, "least_and_most_buckling_of_a_column_A": [-0.7, 0.74], "volume_per_cation_site_A3": 27.54, "by_element": {"Ga": {"coordination": 3.8, "bond_A": 1.973, "bader_charge_e": 1.61}, "Er": {"coordination": 4.1, "bond_A": 2.223, "bader_charge_e": 1.92}, "N": {"coordination": 3.6, "bond_A": 2.04, "bader_charge_e": -1.74}}}, "gap_eV": {"r²SCAN+rVV10": 2.01, "HSE06": 2.76}}}, "changes": {"from": "GaN, stress-free", "the barrier to uniform reversal by the layered hexagonal structure, in meV per formula unit": {"r²SCAN+rVV10": -305.8, "r²SCAN": -303.8, "PBEsol": -301.8, "LDA": -316.4, "HSE06": -299.1, "methods_agree_on_the_sign": "yes"}, "the barrier on the lowest free path found, in meV per formula unit": {"r²SCAN+rVV10": -70.5, "r²SCAN": -67.8, "PBEsol": -67.5, "LDA": -71.8, "HSE06": -67.4, "methods_agree_on_the_sign": "yes"}, "the polarisation that reverses by the layered hexagonal structure, in μC/cm²": {"r²SCAN+rVV10": -31.7, "r²SCAN": -30.6, "PBEsol": -30.8, "LDA": -32.1, "methods_agree_on_the_sign": "yes"}}, "r²SCAN+rVV10_structure_at_the_top_by_the_layered_hexagonal_structure": {"cell_A": [[10.803, 0.0, 0.0], [0.0, 12.474, 0.0], [0.0, 0.0, 9.506]], "fractional_positions": {"Ga": "0.9984 0.0139 0.9652; 0.1600 0.2422 0.9686; 0.9908 0.0032 0.4767; 0.1610 0.2499 0.4769; 0.9946 0.1723 0.7117; 0.1528 0.4104 0.7174; 0.9925 0.6672 0.2197; 0.1189 0.9098 0.2265; 0.9887 0.4964 0.4774; 0.9888 0.6639 0.7180; 0.1620 0.9304 0.7195; 0.3484 0.1789 0.2266; 0.4961 0.4153 0.2269; 0.5124 0.2522 0.4808; 0.5020 0.7436 0.9607; 0.5209 0.9201 0.2242; 0.5036 0.9138 0.7245; 0.8358 0.2497 0.9741; 0.6804 0.9998 0.4984; 0.8354 0.2492 0.4751; 0.6822 0.1679 0.7228; 0.8358 0.4126 0.7143; 0.6654 0.4974 0.9697; 0.8310 0.9012 0.2301; 0.6749 0.4969 0.4759; 0.8327 0.7428 0.4848; 0.6758 0.6620 0.7189; 0.8475 0.9192 0.7158", "Er": "0.0050 0.1551 0.2314; 0.1580 0.4060 0.2267; 0.9906 0.4915 0.9574; 0.1530 0.7679 0.9687; 0.1444 0.7592 0.4736; 0.3367 0.0007 0.9896; 0.5107 0.2514 0.9776; 0.3401 0.0099 0.4540; 0.3302 0.1720 0.7196; 0.5169 0.4176 0.7182; 0.3295 0.4933 0.9708; 0.3297 0.6743 0.2217; 0.3287 0.4903 0.4744; 0.5127 0.7566 0.4847; 0.3268 0.6719 0.7240; 0.6824 0.9945 0.9535; 0.6688 0.1554 0.2395; 0.8224 0.4170 0.2303; 0.8303 0.7509 0.9540; 0.6641 0.6655 0.2206", "N": "0.9690 0.9867 0.2317; 0.1864 0.2315 0.2415; 0.9940 0.1648 0.4803; 0.1419 0.4097 0.4692; 0.0083 0.0095 0.7126; 0.1462 0.2556 0.7056; 0.9973 0.1711 0.9646; 0.1581 0.3938 0.9746; 0.9928 0.5175 0.2225; 0.1411 0.7528 0.2221; 0.9811 0.6528 0.4967; 0.1503 0.9374 0.4318; 0.9965 0.4935 0.7155; 0.1493 0.7739 0.7203; 0.9983 0.6634 0.9438; 0.1486 0.9428 0.0151; 0.3914 0.0240 0.2216; 0.4986 0.2612 0.2278; 0.3426 0.1886 0.4793; 0.5184 0.4112 0.4791; 0.3252 0.9899 0.7228; 0.5247 0.2410 0.7277; 0.3207 0.1774 0.9683; 0.5121 0.4244 0.9666; 0.3384 0.4923 0.2244; 0.4986 0.7709 0.2241; 0.3256 0.6715 0.4733; 0.5218 0.9315 0.5087; 0.3142 0.4892 0.7214; 0.5166 0.7406 0.7199; 0.3356 0.6764 0.9712; 0.5079 0.8969 0.9399; 0.6812 0.9759 0.2334; 0.8377 0.2469 0.2363; 0.6737 0.1651 0.4809; 0.8319 0.4121 0.4785; 0.6869 0.0083 0.7186; 0.8364 0.2523 0.7131; 0.6898 0.1671 0.9785; 0.8136 0.4055 0.9678; 0.6439 0.4930 0.2296; 0.8450 0.7501 0.2272; 0.6819 0.6559 0.4709; 0.8393 0.9107 0.5005; 0.6923 0.5076 0.7176; 0.8289 0.7492 0.7142; 0.6537 0.6546 0.9692; 0.8634 0.9214 0.9474"}}, "run_times": ["one route's r²SCAN+rVV10 relaxations and elastic bands in our DFT code, with starts and steps from PET-MAD (96 atoms): 1,303 s on 4 vCPUs (AMD EPYC).", "a search for paths with PET-MAD, and its r²SCAN+rVV10 saddles in our DFT code (96 atoms): 2,527 s on 8 vCPUs (AMD EPYC).", "a search for paths with PET-MAD, and its r²SCAN+rVV10 saddles in our DFT code (96 atoms): 4,938 s on 16 vCPUs (AMD EPYC).", "r²SCAN+rVV10 single points in our DFT code, with a search for lower electronic states and Bader charges (96 atoms): 556 s on 16 vCPUs (AMD EPYC).", "the phases, bands and saddle relaxed again in r²SCAN, in our DFT code, with steps from PET-MAD (96 atoms): 1,028 s on 8 vCPUs (AMD EPYC).", "r²SCAN single points in our DFT code, with a search for lower electronic states (96 atoms): 272 s on 16 vCPUs (AMD EPYC).", "the phases, bands and saddle relaxed again in PBEsol, in our DFT code, with steps from PET-MAD (96 atoms): 737 s on 8 vCPUs (AMD EPYC).", "PBEsol single points in our DFT code, with a search for lower electronic states (96 atoms): 172 s on 16 vCPUs (AMD EPYC).", "the phases, bands and saddle relaxed again in LDA, in our DFT code, with steps from PET-MAD (96 atoms): 640 s on 8 vCPUs (AMD EPYC).", "LDA single points in our DFT code, with a search for lower electronic states (96 atoms): 164 s on 16 vCPUs (AMD EPYC).", "HSE06 single points in our DFT code, with a search for lower electronic states (96 atoms): 52 s on one H200.", "r²SCAN+rVV10 single points in our DFT code, with a search for lower electronic states and Berry phases (96 atoms): 374 s on 8 vCPUs (AMD EPYC).", "r²SCAN single points in our DFT code, with a search for lower electronic states and Berry phases (96 atoms): 286 s on 16 vCPUs (AMD EPYC).", "PBEsol single points in our DFT code, with a search for lower electronic states and Berry phases (96 atoms): 207 s on 16 vCPUs (AMD EPYC).", "LDA single points in our DFT code, with a search for lower electronic states and Berry phases (96 atoms): 225 s on 16 vCPUs (AMD EPYC)."]}